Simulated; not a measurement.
{"formula": "PtAuSn6", "space_group": "C2/m", "property": "electric field gradients and quadrupole couplings", "method": {"name": "r²SCAN", "program": "dft", "known_error": "These runs use's own PAW data, which differ from the ground state's."}, "notes": ["The gradients are for atoms at rest. Vzz is the tensor's principal value of largest size. A coupling is the size of eQVzz/h, for the isotope's tabulated quadrupole moment Q (Stone, IAEA, INDC(NDS)-0833, 2021). A site's number counts its element's sites in the structure's order.", "Spin–orbit coupling is left out, which can move the gradients at and beside Pt, Au and Sn. In our tests it moved some heavy elements' by next to nothing, and Bi's in Bi₂Se₃ by over half.", "We haven't compared a gradient at Pt with measurement, so the known error doesn't cover it.", "The remaining notes are on the crystal's structure and ground state.", "r²SCAN puts grey tin, the reference for Sn, about 0.1 eV per atom too far below white tin, the metal (against the real difference in Mehl et al., arXiv:2010.07168). So a metal's formation energy can be about 0.1 eV too high for each Sn atom, as our fit to measured intermetallics also finds, with a wide scatter. That changes its energy above the hull only where elemental Sn is a competing phase."], "caution": "Some of these results are doubtful; see the notes after them.", "structure": {"cell": {"a": 13.33, "b": 9.527, "c": 9.543, "beta": 134.22}, "sites": [["Pt", "4e", 0.25, 0.25, 0], ["Au", "4f", 0.25, 0.25, 0.5], ["Sn", "4i", 0.1427, 0, 0.4937], ["Sn", "4i", 0.1698, 0, 0.8264], ["Sn", "8j", 0.007, 0.3456, 0.6639], ["Sn", "8j", 0.1539, 0.157, 0.1512]], "relaxed_in": "r²SCAN", "starting_structure": "a calculated one from the Alexandria database"}, "values": {"sites": {"Pt": {"Vzz_1e21_V_per_m2": 6.35, "asymmetry": 0.14}, "Au": {"Vzz_1e21_V_per_m2": 6.62, "asymmetry": 0.26, "Vzz_axis": "at 65° to its shortest bond (to Sn)", "isotope": "197Au", "quadrupole_coupling_size_MHz": 87.6, "highest_NQR_line_MHz": 44.3}, "Sn1": {"Vzz_1e21_V_per_m2": 6.19, "asymmetry": 0.75}, "Sn2": {"Vzz_1e21_V_per_m2": -14.6, "asymmetry": 0.99}, "Sn3": {"Vzz_1e21_V_per_m2": -10.6, "asymmetry": 0.17}, "Sn4": {"Vzz_1e21_V_per_m2": -9.46, "asymmetry": 0.13}}}, "ground_state": {"method": "r²SCAN", "program": "dft", "energy_above_hull_meV_per_atom": 60, "magnetic_order": "none"}, "notes_on_the_results": {"notes": ["At Au, a coarser mesh of k-points changes the gradient by 6%.", "By Löwdin's projections in the DFT code, Au's d orbitals hold 9.55 electrons, and dxy + dx²−y² − (dxz + dyz)/2 − dz² is −0.03, with z along the axis of Vzz. These counts move charge from anions to cations, so they compare only between sites with like neighbours, and to about 0.03 electron. A positive imbalance makes Vzz more positive, but uneven p orbitals, which aren't counted, often outweigh it.", "The gradient at Pt is what is left of large parts that cancel.", "The gradient at Au is less sure than the known error says. Those of linear gold(I) were 11 to 38% too small, and those of square-planar gold(III) up to 1.9 mm/s off, most of all where the measured one is near zero.", "At Pt, Sn1, Sn2, Sn3 and Sn4, a coarser mesh of k-points may change the gradient by up to a quarter, or by 0.04 × 10²¹ V/m² where it is small.", "Where the asymmetry is near 1, Vzz's sign and axis say little."]}, "run_times": {"this_property": ["r²SCAN single point with electric field gradients (16 atoms, 500 k-points): 54 s on 16 vCPUs (Intel Xeon).", "r²SCAN single point with electric field gradients on a coarser k-mesh as a check (16 atoms, 6×6×6 k-mesh): 3.2 min on 4 vCPUs (Intel Xeon).", "r²SCAN single point (16 atoms, 6×6×6 k-mesh): 24 s on 16 vCPUs (AMD EPYC).", "Together these used 34 vCPU-minutes."]}}